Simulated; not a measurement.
{"material": "amorphous SiO₂/largely crystalline HfO₂ with an oxide layer of 75% Po and 25% Dy", "family": "dipole layers between amorphous silica and largely crystalline hafnia", "design": {"dopant": "Dy", "codopant": "Po", "share": 75}, "added_cations_1e14_per_cm2": {"Dy": 1.81, "Po": 5.44}, "method": "Learned potentials made this structure. NEP89 quenched the two films, and PET-MAD relaxed them, and then, with every mass set to 25 u, melted the middle of the stack at 5000 K, held it at 3200 K for 4.5 ps, cooled it to 1400 K in 9 ps and then to 100 K, and relaxed it. r²SCAN in our DFT code at 500 eV (PAW, Γ point, dipole correction) then relaxed it for up to 12 steps, towards 0.12 eV/Å. Atoms tagged 0 stayed where the potentials put them, and those tagged 2 moved as one body. The undoped stacks' and crystalline oxides' values were calculated beforehand in our DFT code, with the same PAW files. A threshold shift is the vacuum step of a blank, which is the same stack with a layer of HfO₂, less this stack's. The learned potential is poor for open 4f shells, so it melted Y in place of Dy, and only the DFT relaxation tells the two apart. There Dy is trivalent, with its 4f electrons held in the core, so their levels are left out of the gap.", "check_against_measurements": "This method missed its check: for six elements, differences between mean shifts were 0.32 V off, where 0.25 was allowed and predicting no change gives 0.44. That supports a large change's direction, and not its size. The other quantities are unchecked. Measured with Dy alone, in other stacks: about −0.25 V from a 1 nm cap, of which an unknown share reached the interface (Van Elshocht et al., Journal of Vacuum Science and Technology B 27, 209, 2009). No measured shift was compared for Po.", "limits": "There is no silicon channel, gate metal or fixed charge, and the layer was put at the interface by hand. The potentials have no explicit long-range electrostatics. PET-MAD's energies favour large dipoles more than r²SCAN's do, so it probably exaggerates differences between layers. The slab's free faces can set its gap. The melt's height is fixed by an assumed volume for each oxide, which the added thickness mostly repeats.", "note": "This is one small glass. Its step scatters from glass to glass by 0.6 to 1.2 V, depending on the layer, so only the mean of many is a prediction. A state's shares are as our DFT code divides it among the atoms, and another division would give other shares.", "caution": "Some of these results are doubtful; see the notes after them.", "zero_of_the_shifts": "The blank only adds HfO₂ to HfO₂, which should shift nothing, yet its vacuum step lies 0.26 ± 0.05 V from that of the stack with no layer, for an unknown cause. So the zero of these shifts is unsure by about that much, and those from the blank were mostly more negative than the measured ones.", "threshold_shift_of_all_cells_V": {"mean": -0.756, "standard_error": 0.068, "cells": 127, "mean_from_the_stack_with_no_layer": -0.495}, "r2SCAN": {"vacuum_step_hafnia_less_silica_eV": 0.278, "slab_gap_eV": 2.791, "highest_filled_state_shares": {"Si": 0.0, "O": 0.95, "Hf": 0.05, "Po": 0.0, "Dy": 0.0}, "lowest_empty_state_shares": {"Si": 0.04, "O": 0.51, "Hf": 0.01, "Po": 0.44, "Dy": 0.0}, "threshold_shift_V": -1.758, "largest_force_left_eV_per_angstrom": 0.096, "dopants": {"Dy": {"effective_coordination_number": 5.96, "oxygen_bond_angstrom": 2.273, "share_of_its_oxygens_on_Si": 0.25, "share_of_its_oxygens_on_Hf": 0.75}, "Po": {"effective_coordination_number": 3.88, "oxygen_bond_angstrom": 2.102, "share_of_its_oxygens_on_Si": 0.25, "share_of_its_oxygens_on_Hf": 0.5}}, "Si_O_Si_bridges": 40, "oxygens_on_one_Si": 16, "O_O_bonds": 0}, "structure_from_the_learned_potentials": {"cell_angstrom": [10.5, 10.5, 29.0], "elements": "Si O Si O O O O O O Si O O Si O O O Si O O O Si O O O Si O O O O O Si O Si Si Si Si Si Si O O O O O Si Si O O O Si O O Si O Si Si O O Si O Si O O O O Si O O O O O Si O O Hf O O O O O O O O Hf Hf O Hf O O Hf O O O O O O O O O Hf Hf Hf Hf Hf Hf Hf O Hf O O O O O Hf Hf Hf Hf O O O Hf O O O Hf O O O Hf O O O O O Hf Hf O O O O Hf O Hf O O O O O Po Po O O O Po Dy O O O O Po Po Po O Dy O O O O", "tags": "00101001100001000111111100000101000011100011011011010110011001000110111021122122111211212121211222121211122111121121221122221122221212211212122111111111111111111111111", "positions_angstrom": [[4.132, 8.754, 5.765], [2.688, 8.373, 5.063], [10.282, 3.142, 17.566], [7.721, 10.191, 6.126], [8.362, 7.284, 12.611], [3.812, 10.216, 6.373], [1.936, 1.716, 5.884], [1.714, 1.443, 10.642], [6.617, 9.701, 10.913], [5.612, 3.394, 6.477], [0.353, 2.418, 7.973], [10.269, 0.332, 6.479], [8.254, 7.881, 8.301], [9.008, 2.888, 10.143], [8.756, 3.938, 7.736], [3.432, 5.638, 8.183], [9.342, 2.672, 8.567], [2.755, 8.134, 14.809], [1.47, 0.946, 15.145], [1.958, 7.192, 11.966], [3.502, 7.377, 11.496], [6.462, 3.776, 10.644], [4.01, 2.788, 10.081], [1.509, 5.968, 9.684], [0.407, 1.832, 6.435], [3.043, 1.366, 8.153], [9.001, 9.326, 8.283], [4.945, 4.82, 6.054], [0.233, 7.231, 5.385], [2.573, 2.465, 13.245], [9.237, 6.753, 5.823], [3.41, 7.753, 9.877], [8.638, 3.799, 6.109], [2.546, 6.866, 8.808], [3.883, 5.871, 6.628], [1.753, 7.31, 5.911], [0.864, 6.365, 11.117], [5.674, 0.278, 13.94], [3.975, 0.141, 10.301], [9.83, 2.774, 5.608], [2.514, 5.866, 5.733], [5.71, 3.415, 8.081], [1.134, 6.824, 17.33], [3.26, 9.195, 13.725], [7.04, 8.724, 5.907], [6.61, 6.594, 18.706], [3.625, 4.008, 17.467], [8.46, 1.379, 8.089], [5.558, 2.919, 9.614], [6.169, 1.408, 9.894], [4.424, 7.41, 6.653], [8.635, 6.961, 11.041], [5.634, 8.903, 5.103], [10.302, 6.112, 16.658], [8.033, 3.923, 11.07], [9.16, 6.843, 7.446], [8.917, 5.226, 5.395], [3.08, 1.432, 9.792], [7.803, 7.64, 9.812], [3.354, 1.25, 6.584], [6.888, 8.104, 7.429], [8.196, 4.281, 15.076], [7.098, 3.296, 5.812], [4.581, 2.198, 6.073], [8.854, 0.055, 7.239], [4.107, 8.537, 12.463], [6.395, 1.357, 14.915], [1.863, 7.658, 7.53], [8.164, 0.849, 12.624], [4.318, 6.001, 11.697], [5.43, 0.33, 10.952], [8.114, 7.74, 5.16], [9.099, 1.474, 23.882], [8.464, 9.256, 13.375], [2.15, 4.671, 20.261], [6.29, 1.471, 23.933], [9.1, 4.976, 23.88], [2.183, 8.713, 20.228], [1.36, 3.223, 22.121], [3.855, 8.472, 23.884], [1.304, 0.08, 18.399], [3.809, 1.451, 18.066], [3.077, 7.466, 16.679], [10.394, 10.221, 23.509], [7.78, 4.909, 20.311], [7.262, 10.351, 19.31], [3.85, 1.479, 23.878], [7.542, 1.512, 20.387], [7.727, 1.473, 22.41], [0.056, 3.187, 14.123], [3.891, 6.722, 21.924], [10.153, 6.378, 15.058], [9.106, 8.474, 23.883], [8.976, 6.507, 17.481], [9.174, 10.236, 18.49], [3.847, 4.976, 23.884], [6.289, 4.972, 23.934], [3.885, 3.23, 21.924], [8.526, 6.731, 19.554], [5.144, 6.723, 23.509], [9.734, 4.897, 13.712], [2.478, 4.974, 22.408], [0.174, 3.46, 20.291], [1.427, 6.757, 19.62], [4.98, 5.593, 18.39], [6.61, 3.223, 22.12], [10.397, 6.723, 23.505], [10.321, 5.473, 19.75], [3.305, 6.651, 18.687], [10.304, 7.998, 19.65], [10.15, 7.303, 10.638], [9.136, 3.222, 21.926], [7.162, 3.171, 19.355], [3.239, 3.055, 19.239], [7.727, 4.973, 22.409], [0.14, 10.079, 19.961], [9.139, 10.221, 21.925], [1.04, 4.974, 23.931], [7.775, 8.56, 20.256], [3.447, 10.227, 19.172], [1.04, 1.472, 23.937], [6.296, 8.474, 23.935], [6.613, 10.222, 22.117], [5.139, 3.223, 23.507], [2.737, 1.401, 20.326], [9.15, 3.306, 18.703], [6.615, 6.724, 22.123], [5.147, 10.221, 23.508], [1.363, 10.223, 22.121], [3.89, 10.22, 21.926], [9.294, 10.328, 14.796], [9.14, 6.724, 21.923], [0.002, 1.506, 20.466], [2.482, 8.474, 22.409], [2.476, 1.474, 22.41], [3.302, 9.158, 17.447], [2.736, 5.009, 14.119], [1.366, 6.725, 22.115], [5.201, 3.774, 19.48], [10.39, 3.222, 23.51], [4.841, 6.475, 16.517], [7.731, 8.473, 22.411], [1.046, 8.472, 23.932], [6.874, 1.622, 18.021], [5.859, 5.427, 14.088], [4.224, 10.286, 14.472], [6.397, 4.305, 17.172], [0.254, 10.47, 16.557], [6.907, 5.771, 15.835], [5.376, 9.906, 19.201], [5.362, 0.921, 12.45], [4.321, 3.072, 14.913], [8.395, 0.294, 10.665], [5.26, 2.317, 16.745], [6.606, 9.449, 13.863], [8.388, 5.41, 10.69], [8.34, 3.643, 12.607], [0.044, 4.473, 16.691], [1.124, 1.184, 12.78], [4.427, 4.414, 13.086], [2.294, 3.267, 15.243], [9.871, 1.888, 16.586], [8.464, 2.093, 14.503], [1.128, 2.975, 18.469], [2.034, 9.907, 12.908], [0.278, 5.205, 12.054], [9.54, 9.504, 11.657]]}, "structure_after_r2SCAN": {"cell_angstrom": [10.5, 10.5, 29.0], "elements": "Si O Si O O O O O O Si O O Si O O O Si O O O Si O O O Si O O O O O Si O Si Si Si Si Si Si O O O O O Si Si O O O Si O O Si O Si Si O O Si O Si O O O O Si O O O O O Si O O Hf O O O O O O O O Hf Hf O Hf O O Hf O O O O O O O O O Hf Hf Hf Hf Hf Hf Hf O Hf O O O O O Hf Hf Hf Hf O O O Hf O O O Hf O O O Hf O O O O O Hf Hf O O O O Hf O Hf O O O O O Po Po O O O Po Dy O O O O Po Po Po O Dy O O O O", "tags": "00101001100001000111111100000101000011100011011011010110011001000110111021122122111211212121211222121211122111121121221122221122221212211212122111111111111111111111111", "positions_angstrom": [[4.132, 8.754, 5.765], [2.688, 8.373, 5.063], [10.252, 3.11, 17.346], [7.721, 10.191, 6.126], [8.39, 7.135, 12.58], [3.812, 10.216, 6.373], [1.936, 1.716, 5.884], [1.653, 1.488, 10.587], [6.601, 9.694, 10.808], [5.612, 3.394, 6.477], [0.353, 2.418, 7.973], [10.269, 0.332, 6.479], [8.254, 7.881, 8.301], [8.972, 2.853, 10.132], [8.756, 3.938, 7.736], [3.432, 5.638, 8.183], [9.342, 2.672, 8.567], [2.658, 8.176, 14.68], [1.497, 0.976, 15.068], [1.966, 7.177, 11.938], [3.502, 7.399, 11.455], [6.422, 3.799, 10.612], [3.984, 2.801, 10.079], [1.536, 5.934, 9.67], [0.407, 1.832, 6.435], [3.043, 1.366, 8.153], [9.001, 9.326, 8.283], [4.945, 4.82, 6.054], [0.233, 7.231, 5.385], [2.581, 2.619, 13.124], [9.237, 6.753, 5.823], [3.396, 7.784, 9.843], [8.638, 3.799, 6.109], [2.546, 6.866, 8.808], [3.883, 5.871, 6.628], [1.753, 7.31, 5.911], [0.889, 6.319, 11.101], [5.69, 0.208, 13.853], [3.941, 0.161, 10.282], [9.83, 2.774, 5.608], [2.514, 5.866, 5.733], [5.71, 3.415, 8.081], [1.104, 6.815, 17.133], [3.223, 9.244, 13.635], [7.04, 8.724, 5.907], [6.6, 6.546, 18.381], [3.491, 3.912, 17.172], [8.46, 1.379, 8.089], [5.523, 2.919, 9.6], [6.149, 1.42, 9.846], [4.424, 7.41, 6.653], [8.664, 6.898, 10.997], [5.634, 8.903, 5.103], [10.297, 6.08, 16.474], [7.996, 3.911, 11.016], [9.16, 6.843, 7.446], [8.917, 5.226, 5.395], [3.033, 1.454, 9.791], [7.812, 7.617, 9.806], [3.354, 1.25, 6.584], [6.888, 8.104, 7.429], [8.208, 4.235, 15.059], [7.098, 3.296, 5.812], [4.581, 2.198, 6.073], [8.854, 0.055, 7.239], [4.106, 8.56, 12.408], [6.417, 1.261, 14.837], [1.863, 7.658, 7.53], [8.202, 0.796, 12.595], [4.334, 6.032, 11.623], [5.416, 0.322, 10.878], [8.114, 7.74, 5.16], [9.038, 1.393, 23.643], [8.473, 9.127, 13.344], [2.114, 4.577, 20.025], [6.229, 1.39, 23.693], [9.039, 4.895, 23.641], [2.16, 8.63, 20.008], [1.299, 3.142, 21.882], [3.794, 8.391, 23.644], [1.338, -0.024, 18.229], [3.762, 1.367, 17.862], [3.06, 7.386, 16.478], [10.333, 10.14, 23.27], [7.697, 4.848, 20.065], [7.297, 10.286, 19.047], [3.789, 1.398, 23.639], [7.498, 1.435, 20.145], [7.666, 1.392, 22.17], [-0.04, 3.116, 13.976], [3.83, 6.641, 21.684], [10.092, 6.385, 14.893], [9.045, 8.394, 23.644], [8.957, 6.419, 17.294], [9.212, 10.132, 18.198], [3.786, 4.895, 23.645], [6.228, 4.891, 23.695], [3.824, 3.149, 21.684], [8.508, 6.665, 19.36], [5.083, 6.642, 23.27], [9.673, 4.832, 13.615], [2.418, 4.893, 22.168], [0.107, 3.37, 20.085], [1.401, 6.672, 19.438], [4.962, 5.535, 18.208], [6.549, 3.142, 21.881], [10.336, 6.642, 23.266], [10.283, 5.392, 19.533], [3.257, 6.53, 18.483], [10.276, 7.92, 19.451], [10.175, 7.247, 10.6], [9.075, 3.141, 21.687], [7.138, 3.103, 19.136], [3.168, 2.948, 19.05], [7.666, 4.892, 22.17], [0.171, 9.979, 19.792], [9.078, 10.14, 21.686], [0.98, 4.893, 23.692], [7.745, 8.486, 20.002], [3.462, 10.138, 18.979], [0.979, 1.391, 23.697], [6.235, 8.394, 23.696], [6.552, 10.141, 21.878], [5.079, 3.142, 23.268], [2.669, 1.325, 20.1], [9.101, 3.3, 18.456], [6.554, 6.643, 21.884], [5.086, 10.14, 23.268], [1.302, 10.142, 21.882], [3.829, 10.139, 21.687], [9.286, 10.209, 14.74], [9.079, 6.644, 21.684], [-0.098, 1.42, 20.172], [2.422, 8.393, 22.17], [2.415, 1.393, 22.171], [3.331, 9.046, 17.284], [2.906, 5.144, 14.219], [1.305, 6.644, 21.876], [5.127, 3.657, 19.185], [10.329, 3.141, 23.27], [4.807, 6.372, 16.331], [7.671, 8.392, 22.171], [0.986, 8.391, 23.693], [6.954, 1.554, 17.773], [5.964, 5.409, 13.961], [4.242, 10.263, 14.417], [6.343, 4.213, 17.022], [0.263, 10.41, 16.446], [6.929, 5.723, 15.791], [5.408, 9.872, 18.914], [5.396, 0.899, 12.385], [4.4, 3.043, 14.787], [8.377, 0.241, 10.677], [5.279, 2.18, 16.595], [6.606, 9.367, 13.745], [8.426, 5.361, 10.576], [8.242, 3.638, 12.558], [0.099, 4.449, 16.49], [1.157, 1.312, 12.811], [4.471, 4.478, 13.018], [2.464, 3.371, 15.26], [9.843, 1.849, 16.399], [8.475, 2.032, 14.48], [1.088, 2.889, 18.244], [2.086, 10.028, 12.793], [0.316, 5.138, 12.009], [9.456, 9.38, 11.588]]}, "notes_on_the_results": {"known_limit": "Where our DFT code holds a lanthanide's 4f shell in the core, it uses pslibrary's PAW files with an added f projector. That projector was set by agreement with VASP, so a repeat in VASP isn't wholly independent. "}, "run_times": ["melt and quench of 2 cells with the learned potential PET-MAD, 64 runs (167 atoms): 2,096 to 4,806 s each on 4 vCPUs (AMD EPYC, Intel Xeon).", "r²SCAN relaxation in our DFT code, 128 runs (167 atoms): 538 to 2,374 s each on 16 vCPUs (AMD EPYC, Intel Xeon).", "HSE06 single point in our DFT code, 4 runs (167 atoms): 766 to 1,958 s each on 16 vCPUs (AMD EPYC, Intel Xeon)."]}